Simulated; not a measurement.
{"material": "amorphous Al₀.₈Zn₀.₂O₁.₄ on monolayer WS₂", "family": "amorphous insulators on monolayer channels", "design": {"channel": "WS2", "host": "Al", "guest": "Zn", "share": 0.2, "nitrogen": 0}, "what": "one periodic stack of amorphous Al₀.₈Zn₀.₂O₁.₄ and monolayer WS₂, with two interfaces", "formula": "Al48W12Zn12H8O88S24", "method": "A stack is periodic, with one perfect trigonal prismatic sheet of 12 formula units between the two faces of a film of the insulator. The film was melted and quenched alone by the learned potential PET-MAD, with every mass set to 25 u, and four hydrogens on each face, which extra anions balance (two H₂O in an oxide). Restraints kept it within 21 Å, the anions apart, and each hydrogen on an anion near its face. That potential, with D3's dispersion, laid the sheet on the film and set the stack's height. Then r²SCAN+rVV10 relaxed its atoms for up to about eight steps at Γ, and r²SCAN at one other k-point lined up the sheet and the film's middle by the potentials at their atoms. The insulator's edges are medians over 6 cells of the glass alone, which PET-MAD quenched and r²SCAN relaxed. They are from PBE0 with 1/ε∞ of exact exchange, in one snapshot of PET-MAD's zero-point and 300 K vibrations. The sheet is cut from the 2H crystal, as r²SCAN+rVV10 relaxes that. Its edges are the free sheet's in HSE06, each moved as spin–orbit coupling moves r²SCAN's. The code is our DFT code, but for the crystal, the spin–orbit shifts and the glass's ε∞, which are VASP's.", "check_against_measurements": {"summary": "This method failed its check, against 20 barriers for holes by photoemission on MoS₂ and WS₂ of one or more layers. A change of insulator was 1.31 eV off (root mean square), where 0.5 was allowed and predicting no change gives 1.28. The values were 1.0 eV off, and the worst, one each of TiO₂ and ZnO, 2.5 eV. Three changes of channel on silica were 0.95 eV off, against 0.57. Six conduction edges by internal photoemission were from 0.4 eV too low to 1.4 eV too high. These figures are from before hydrogen was tethered to the anions in the melt. The channel's gap, which the barrier for electrons subtracts, is unchecked, as are the density, the permittivity and the bonds.", "properties": {}}, "caveats": ["The barriers rest on the dipoles of the film's faces, which the potential and the assumed amount of hydrogen set, and the standard errors leave that out. The potential feels no long-range field, and nothing keeps a film unpolarised. So a stack's barriers are for the film's middle, between faces whose own can differ by 2 eV. An insulator that is grown on a sheet may meet it quite differently, and its screening of the sheet's gap isn't included.", "A stack has a gap if r²SCAN gives it over 0.3 eV at its one k-point. The others are averaged in, and the mean is unsound if they are the majority.", "By our own rule, a cell is partly crystallised if its cations' strongest Bragg peak is over half a perfect crystal's. Glassy ones have 0.15 to 0.4 of it, and some lie between.", "The hybrid's gaps of these glasses can miss those of real films by about 2 eV either way. Silica's is 9.9 eV against a measured 8.9 (Afanas'ev and Stesmans, 2000).", "The quick quench leaves defects in some films, such as molecules of water, or silicon with under four anions."], "against_photoemission": "This very pair wasn't compared. In the check's Al₂O₃ on monolayer WS₂, the barrier for holes is 0.32 eV above one group's measured value. This design may miss by another amount.", "this_stack": {"electron_barrier_ev": 1.407, "hole_barrier_ev": 2.955, "r2scan_gap_at_one_k_point_ev": 2.413}, "mean_of_all_stacks": {"electron_barrier_ev": 1.305, "hole_barrier_ev": 3.057, "percent_with_a_gap": 100.0}, "partly_crystallised": false, "strongest_bragg_peak_of_the_cations": 0.164, "closest_pair_across_without_hydrogen": {"atoms": "S–O", "angstrom": 2.72}, "hydrogens_on_no_anion": 0, "quench_ps": 14.1, "structure_from_learned_potential": {"lattice_angstrom": [[10.97, 0.0, 0.0], [-5.485, 9.5, 0.0], [0.0, 0.0, 24.913]], "sites_fractional": [["W", 0.1232, 0.6302, 0.0632], ["S", 0.7886, 0.2966, 0.9995], ["S", 0.7853, 0.2931, 0.1233], ["W", 0.2879, 0.9623, 0.0644], ["S", 0.9563, 0.6307, 0.0005], ["S", 0.9563, 0.6291, 0.1256], ["W", 0.1218, 0.1318, 0.0636], ["S", 0.7891, 0.7965, 0.0007], ["S", 0.7903, 0.7986, 0.1268], ["W", 0.2902, 0.4643, 0.0631], ["S", 0.9561, 0.1304, 0.0001], ["S", 0.9557, 0.1322, 0.126], ["W", 0.4561, 0.7967, 0.0636], ["S", 0.1231, 0.4642, 0.0001], ["S", 0.1223, 0.4627, 0.1251], ["W", 0.4559, 0.2974, 0.0634], ["S", 0.1212, 0.9629, 0.0023], ["S", 0.1213, 0.9653, 0.1262], ["W", 0.6236, 0.6312, 0.0642], ["S", 0.2895, 0.2973, 0.0004], ["S", 0.2894, 0.2976, 0.1259], ["W", 0.7898, 0.9638, 0.0632], ["S", 0.4577, 0.631, 0.0008], ["S", 0.4556, 0.6302, 0.1266], ["W", 0.6204, 0.1283, 0.0617], ["S", 0.2894, 0.7977, 0.001], ["S", 0.2886, 0.7961, 0.1266], ["W", 0.789, 0.4633, 0.0626], ["S", 0.4512, 0.1275, 0.0012], ["S", 0.4562, 0.1306, 0.1258], ["W", 0.9543, 0.7962, 0.0638], ["S", 0.6226, 0.4647, 0.0011], ["S", 0.6243, 0.463, 0.1268], ["W", 0.9558, 0.2965, 0.0625], ["S", 0.6224, 0.9623, 1.0], ["S", 0.6229, 0.9652, 0.1257], ["O", 0.649, 0.5246, 0.4555], ["Al", 0.6112, 0.0651, 0.8193], ["O", 0.6501, 0.6252, 0.5674], ["O", 0.9507, 0.6563, 0.4555], ["O", 0.6516, 0.5019, 0.2808], ["Al", 0.1584, 0.3054, 0.2857], ["O", 0.4637, 0.2683, 0.8175], ["Al", 0.7319, 0.7665, 0.7311], ["Al", 0.7774, 0.6826, 0.6184], ["O", 0.5764, 0.2768, 0.9067], ["O", 0.2792, 0.212, 0.4362], ["O", 0.6078, 0.3032, 0.5596], ["O", 0.9702, 0.1253, 0.4038], ["O", 0.2369, 0.3873, 0.6103], ["O", 0.1566, 0.3286, 0.8783], ["O", 0.0538, 0.4397, 0.4075], ["O", 0.6185, 0.9123, 0.8348], ["O", 0.6276, 0.5685, 0.7511], ["Al", 0.2495, 0.7095, 0.5383], ["Al", 0.0393, 0.1789, 0.8381], ["Al", 0.1183, 0.7532, 0.6247], ["O", 0.4419, 0.0269, 0.8435], ["Al", 0.4836, 0.2534, 0.5082], ["Al", 0.0988, 0.7432, 0.2662], ["O", 0.5785, 0.9781, 0.4491], ["O", 0.9152, 0.6551, 0.2546], ["O", 0.7759, 0.8226, 0.6624], ["Al", 0.9609, 0.0429, 0.5218], ["Al", 0.7795, 0.9006, 0.835], ["O", 0.3251, 0.6919, 0.388], ["Al", 0.7599, 0.9041, 0.303], ["O", 0.1788, 0.5759, 0.4926], ["Al", 0.6038, 0.9027, 0.5083], ["O", 0.9176, 0.3939, 0.2149], ["Al", 0.7204, 0.2799, 0.4286], ["O", 0.8165, 0.3269, 0.4906], ["Al", 0.7893, 0.6815, 0.2888], ["O", 0.8387, 0.9315, 0.766], ["Al", 0.4167, 0.1543, 0.8795], ["O", 0.3689, 0.069, 0.5183], ["Al", 0.7335, 0.2424, 0.5513], ["O", 0.7934, 0.4882, 0.8222], ["Al", 0.1838, 0.6567, 0.7411], ["O", 0.5659, 0.7298, 0.4785], ["O", 0.7605, 0.0325, 0.2598], ["O", 0.832, 0.3819, 0.725], ["O", 0.1623, 0.0372, 0.3357], ["O", 0.205, 0.2919, 0.353], ["Zn", 0.4396, 0.4491, 0.5983], ["O", 0.4958, 0.585, 0.6579], ["Zn", 0.1815, 0.4795, 0.8314], ["Zn", 0.3629, 0.1064, 0.3409], ["Al", 0.3734, 0.3808, 0.386], ["O", 0.0006, 0.287, 0.7943], ["O", 0.1099, 0.2199, 0.5258], ["O", 0.1291, 0.1708, 0.2432], ["Al", 0.6395, 0.3394, 0.6305], ["Al", 0.6342, 0.3693, 0.3259], ["O", 0.5647, 0.7663, 0.7408], ["Zn", 0.498, 0.5612, 0.2867], ["O", 0.6808, 0.2794, 0.2809], ["O", 0.5444, 0.2065, 0.4493], ["Al", 0.1006, 0.0137, 0.2662], ["O", 0.3135, 0.4533, 0.4435], ["O", 0.0545, 0.1234, 0.6772], ["O", 0.5051, 0.8766, 0.6548], ["Al", 0.5873, 0.5922, 0.5022], ["O", 0.0737, 0.5446, 0.7926], ["Al", 0.0101, 0.8491, 0.3567], ["O", 0.1654, 0.911, 0.2413], ["O", 0.5431, 0.0359, 0.7533], ["O", 0.7896, 0.1921, 0.3925], ["Zn", 0.025, 0.934, 0.7677], ["O", 0.7286, 0.7243, 0.8444], ["Al", 0.5967, 0.0378, 0.6874], ["O", 0.174, 0.9079, 0.8019], ["O", 0.3325, 0.7939, 0.7747], ["O", 0.486, 0.5541, 0.3629], ["Zn", 0.4664, 0.9654, 0.591], ["O", 0.8008, 0.9847, 0.4872], ["O", 0.2834, 0.6059, 0.6984], ["Al", 0.8756, 0.0136, 0.6577], ["Zn", 0.8894, 0.5883, 0.7009], ["Al", 0.1871, 0.4991, 0.6416], ["O", 0.1185, 0.7714, 0.3395], ["O", 0.7254, 0.5197, 0.6538], ["O", 0.2756, 0.936, 0.6251], ["Al", 0.7948, 0.5836, 0.4157], ["Al", 0.6485, 0.335, 0.8445], ["O", 0.7815, 0.1049, 0.68], ["Al", 0.3534, 0.9695, 0.777], ["Al", 0.8975, 0.3828, 0.7902], ["Zn", 0.7873, 0.4558, 0.2349], ["O", 0.1674, 0.6295, 0.2567], ["O", 0.7036, 0.8986, 0.3687], ["Al", 0.4332, 0.0133, 0.4482], ["O", 0.241, 0.0906, 0.8912], ["Al", 0.9762, 0.2783, 0.3757], ["O", 0.653, 0.0599, 0.5539], ["Al", 0.1251, 0.1141, 0.3946], ["O", 0.1535, 0.8003, 0.5422], ["O", 0.4614, 0.3004, 0.3488], ["Zn", 0.1153, 0.2743, 0.7291], ["Al", 0.2275, 0.5459, 0.429], ["Al", 0.4962, 0.4631, 0.7043], ["O", 0.3842, 0.6159, 0.8347], ["O", 0.8365, 0.695, 0.3597], ["Al", 0.7628, 0.6211, 0.8018], ["O", 0.4293, 0.8173, 0.5399], ["Al", 0.1232, 0.1974, 0.6066], ["O", 0.3015, 0.4697, 0.2604], ["O", 0.0425, 0.9268, 0.4201], ["O", 0.4722, 0.3251, 0.6563], ["O", 0.1786, 0.6291, 0.6026], ["O", 0.4123, 0.9863, 0.3724], ["O", 0.4268, 0.3824, 0.5223], ["Al", 0.0792, 0.8344, 0.4745], ["Al", 0.2682, 0.8137, 0.3802], ["O", 0.9077, 0.0386, 0.8703], ["O", 0.9336, 0.0624, 0.5908], ["O", 0.0605, 0.9545, 0.5212], ["O", 0.8022, 0.3253, 0.615], ["O", 0.2468, 0.1355, 0.6036], ["O", 0.2474, 0.862, 0.4466], ["Al", 0.4768, 0.7749, 0.7976], ["O", 0.8824, 0.7291, 0.7503], ["Zn", 0.5309, 0.7271, 0.3992], ["O", 0.9562, 0.7434, 0.6167], ["Al", 0.2605, 0.3129, 0.4882], ["O", 0.3333, 0.363, 0.7384], ["Al", 0.3582, 0.1208, 0.6571], ["Al", 0.7679, 0.0287, 0.42], ["O", 0.1407, 0.1417, 0.7919], ["O", 0.6681, 0.7411, 0.2716], ["Al", 0.3199, 0.2178, 0.7724], ["O", 0.9254, 0.8973, 0.2974], ["O", 0.7501, 0.4191, 0.3838], ["O", 0.9998, 0.2984, 0.3061], ["O", 0.7389, 0.2409, 0.8252], ["O", 0.0465, 0.3703, 0.6772], ["O", 0.0945, 0.6983, 0.6945], ["Al", 0.8681, 0.2945, 0.6738], ["O", 0.3282, 0.0889, 0.7289], ["Al", 0.2149, 0.9873, 0.5607], ["Zn", 0.8257, 0.2355, 0.2679], ["O", 0.5405, 0.1439, 0.6517], ["Zn", 0.9839, 0.5014, 0.4732], ["Al", 0.4637, 0.7154, 0.6815], ["H", 0.2776, 0.5387, 0.2472], ["H", 0.7167, 0.9951, 0.2254], ["H", 0.155, 0.5804, 0.2903], ["H", 0.0105, 0.4674, 0.2265], ["H", 0.1753, 0.9354, 0.8392], ["H", 0.1927, 0.046, 0.9241], ["H", 0.2096, 0.3284, 0.9092], ["H", 0.4421, 0.5787, 0.8478]]}, "structure_after_r2scan": {"lattice_angstrom": [[10.97, 0.0, 0.0], [-5.485, 9.5, 0.0], [0.0, 0.0, 24.913]], "sites_fractional": [["W", 0.095, 0.6103, 0.0622], ["S", 0.7619, 0.2766, 0.9985], ["S", 0.7582, 0.2738, 0.1239], ["W", 0.2601, 0.9428, 0.063], ["S", 0.928, 0.6102, 0.999], ["S", 0.9275, 0.6092, 0.1247], ["W", 0.0945, 0.1115, 0.0624], ["S", 0.761, 0.777, 0.9993], ["S", 0.762, 0.7779, 0.1258], ["W", 0.2626, 0.4447, 0.0619], ["S", 0.9283, 0.111, 0.9992], ["S", 0.9283, 0.1114, 0.1256], ["W", 0.4279, 0.777, 0.0622], ["S", 0.0948, 0.4442, 0.999], ["S", 0.0963, 0.4434, 0.1244], ["W", 0.4286, 0.2773, 0.0621], ["S", 0.0931, 0.9429, 0.0002], ["S", 0.093, 0.9442, 0.1252], ["W", 0.5953, 0.6111, 0.0628], ["S", 0.262, 0.278, 0.9993], ["S", 0.2624, 0.2781, 0.125], ["W", 0.7623, 0.9443, 0.0622], ["S", 0.4295, 0.6114, 0.9991], ["S", 0.4279, 0.6108, 0.1255], ["W", 0.5939, 0.1095, 0.0611], ["S", 0.2613, 0.7774, 0.9993], ["S", 0.261, 0.7766, 0.1256], ["W", 0.7609, 0.4426, 0.0617], ["S", 0.425, 0.1077, 0.9998], ["S", 0.4283, 0.1103, 0.1252], ["W", 0.9267, 0.7762, 0.0624], ["S", 0.5949, 0.4455, 0.9996], ["S", 0.5955, 0.4433, 0.1256], ["W", 0.9278, 0.2769, 0.0621], ["S", 0.595, 0.9426, 0.9988], ["S", 0.5951, 0.9444, 0.1249], ["O", 0.6585, 0.5322, 0.4558], ["Al", 0.6155, 0.0674, 0.8202], ["O", 0.6585, 0.6318, 0.5676], ["O", 0.9593, 0.6634, 0.4558], ["O", 0.6603, 0.508, 0.2812], ["Al", 0.1641, 0.3109, 0.2855], ["O", 0.4674, 0.2713, 0.8193], ["Al", 0.7389, 0.7702, 0.7316], ["Al", 0.7874, 0.689, 0.618], ["O", 0.5805, 0.275, 0.908], ["O", 0.2861, 0.2179, 0.436], ["O", 0.6143, 0.3079, 0.5603], ["O", 0.9769, 0.1312, 0.4029], ["O", 0.244, 0.392, 0.6109], ["O", 0.1608, 0.3324, 0.8777], ["O", 0.0595, 0.4447, 0.4075], ["O", 0.623, 0.9146, 0.8352], ["O", 0.6344, 0.5704, 0.7505], ["Al", 0.2573, 0.7146, 0.5386], ["Al", 0.0428, 0.1821, 0.838], ["Al", 0.1265, 0.759, 0.6247], ["O", 0.4455, 0.0286, 0.8441], ["Al", 0.4909, 0.259, 0.5088], ["Al", 0.1074, 0.7497, 0.2659], ["O", 0.5849, 0.9831, 0.4495], ["O", 0.9237, 0.663, 0.2547], ["O", 0.7833, 0.8271, 0.6628], ["Al", 0.9683, 0.0481, 0.522], ["Al", 0.7842, 0.9038, 0.8354], ["O", 0.3321, 0.697, 0.3876], ["Al", 0.7665, 0.9097, 0.3037], ["O", 0.1867, 0.5821, 0.4924], ["Al", 0.6105, 0.9076, 0.5084], ["O", 0.9173, 0.3949, 0.213], ["Al", 0.728, 0.2869, 0.4291], ["O", 0.8238, 0.3336, 0.4911], ["Al", 0.7969, 0.6883, 0.2891], ["O", 0.8449, 0.9356, 0.7664], ["Al", 0.4199, 0.1544, 0.8809], ["O", 0.3763, 0.0749, 0.519], ["Al", 0.7404, 0.2477, 0.5517], ["O", 0.7983, 0.4903, 0.8235], ["Al", 0.1893, 0.6603, 0.7415], ["O", 0.573, 0.7351, 0.4789], ["O", 0.7634, 0.0367, 0.2607], ["O", 0.8362, 0.3846, 0.7255], ["O", 0.1686, 0.0429, 0.3352], ["O", 0.2132, 0.2974, 0.3522], ["Zn", 0.4475, 0.4558, 0.5983], ["O", 0.5013, 0.5891, 0.6586], ["Zn", 0.186, 0.4838, 0.8318], ["Zn", 0.3689, 0.1113, 0.3403], ["Al", 0.3803, 0.386, 0.3856], ["O", 0.0025, 0.2883, 0.7942], ["O", 0.1178, 0.2248, 0.5262], ["O", 0.1325, 0.1755, 0.2431], ["Al", 0.6476, 0.3453, 0.6311], ["Al", 0.6409, 0.3748, 0.3267], ["O", 0.5709, 0.7685, 0.7416], ["Zn", 0.5044, 0.5672, 0.2865], ["O", 0.6871, 0.2836, 0.2823], ["O", 0.5523, 0.2131, 0.4499], ["Al", 0.1067, 0.0193, 0.2657], ["O", 0.3195, 0.4585, 0.443], ["O", 0.0613, 0.1285, 0.6774], ["O", 0.5121, 0.8818, 0.6557], ["Al", 0.5955, 0.5983, 0.5025], ["O", 0.0781, 0.547, 0.7927], ["Al", 0.0188, 0.8559, 0.3566], ["O", 0.1732, 0.9179, 0.2412], ["O", 0.5487, 0.0391, 0.754], ["O", 0.7954, 0.1973, 0.3932], ["Zn", 0.0299, 0.9375, 0.7686], ["O", 0.7338, 0.7276, 0.8434], ["Al", 0.6038, 0.0429, 0.6882], ["O", 0.1783, 0.9082, 0.8015], ["O", 0.3383, 0.7965, 0.7753], ["O", 0.494, 0.559, 0.3628], ["Zn", 0.4736, 0.9707, 0.5913], ["O", 0.8084, 0.9911, 0.4874], ["O", 0.2903, 0.6104, 0.6991], ["Al", 0.8826, 0.0179, 0.658], ["Zn", 0.8962, 0.5919, 0.7013], ["Al", 0.1945, 0.504, 0.6421], ["O", 0.1275, 0.7784, 0.3392], ["O", 0.7369, 0.5259, 0.6525], ["O", 0.2841, 0.9419, 0.626], ["Al", 0.8039, 0.5908, 0.4159], ["Al", 0.6525, 0.3369, 0.8459], ["O", 0.7887, 0.1096, 0.6806], ["Al", 0.3589, 0.9724, 0.7773], ["Al", 0.9008, 0.3853, 0.7908], ["Zn", 0.7964, 0.4626, 0.2375], ["O", 0.1744, 0.6354, 0.255], ["O", 0.7104, 0.903, 0.3696], ["Al", 0.441, 0.02, 0.448], ["O", 0.2447, 0.0943, 0.8921], ["Al", 0.9809, 0.2837, 0.3754], ["O", 0.6595, 0.0649, 0.5541], ["Al", 0.1325, 0.1208, 0.3942], ["O", 0.1629, 0.8067, 0.5426], ["O", 0.4687, 0.3055, 0.3495], ["Zn", 0.1197, 0.2779, 0.7296], ["Al", 0.2336, 0.5511, 0.4285], ["Al", 0.4987, 0.4665, 0.7052], ["O", 0.389, 0.6174, 0.8349], ["O", 0.8454, 0.7016, 0.3598], ["Al", 0.7677, 0.6225, 0.8019], ["O", 0.4372, 0.8207, 0.541], ["Al", 0.1306, 0.2021, 0.6069], ["O", 0.3082, 0.4751, 0.2605], ["O", 0.0514, 0.9338, 0.42], ["O", 0.4803, 0.3308, 0.6577], ["O", 0.1862, 0.6339, 0.6029], ["O", 0.4205, 0.9932, 0.3723], ["O", 0.4347, 0.3887, 0.5222], ["Al", 0.0884, 0.8416, 0.4745], ["Al", 0.2773, 0.8203, 0.3799], ["O", 0.9131, 0.0411, 0.8705], ["O", 0.941, 0.0668, 0.5911], ["O", 0.0682, 0.9598, 0.5215], ["O", 0.8099, 0.3296, 0.6152], ["O", 0.2545, 0.141, 0.6044], ["O", 0.2561, 0.8689, 0.4465], ["Al", 0.4821, 0.7767, 0.7981], ["O", 0.8885, 0.7324, 0.7509], ["Zn", 0.539, 0.731, 0.3996], ["O", 0.9667, 0.7537, 0.6165], ["Al", 0.2676, 0.3189, 0.488], ["O", 0.3371, 0.3664, 0.7395], ["Al", 0.3661, 0.1268, 0.6579], ["Al", 0.7746, 0.0341, 0.4203], ["O", 0.1451, 0.1442, 0.7924], ["O", 0.6742, 0.7466, 0.2724], ["Al", 0.3246, 0.2214, 0.7736], ["O", 0.9316, 0.9029, 0.2974], ["O", 0.7583, 0.4259, 0.3843], ["O", 0.0056, 0.3043, 0.3058], ["O", 0.743, 0.2431, 0.8262], ["O", 0.0532, 0.3762, 0.6777], ["O", 0.1007, 0.7017, 0.6944], ["Al", 0.8746, 0.2989, 0.6743], ["O", 0.334, 0.0931, 0.73], ["Al", 0.2223, 0.9928, 0.5614], ["Zn", 0.831, 0.2394, 0.2674], ["O", 0.5484, 0.1497, 0.6527], ["Zn", 0.9913, 0.508, 0.4738], ["Al", 0.4708, 0.7206, 0.6821], ["H", 0.2847, 0.5422, 0.2449], ["H", 0.7088, 0.9949, 0.2286], ["H", 0.1652, 0.5871, 0.2885], ["H", 0.0119, 0.4663, 0.2237], ["H", 0.1783, 0.9299, 0.8393], ["H", 0.1899, 0.044, 0.923], ["H", 0.2175, 0.3308, 0.9071], ["H", 0.446, 0.5808, 0.8494]]}, "definitions": "The barrier for holes is the channel's valence edge less the insulator's, and that for electrons is the insulator's conduction edge less the channel's. By our own rule, the glass's valence edge passes over one filled level for every 20 anions, which in oxides usually puts it 0.2 to 0.7 eV under the highest, and with nitrogen can put it further. Its conduction edge passes over up to as many empty levels that are spread over fewer than ten atoms.", "run_times": ["r²SCAN and HSE06 on the channel in our DFT code, 2 runs (3 to 12 atoms): 22 to 28 s each on 16 vCPUs (AMD EPYC, Intel Xeon).", "melt, quench and vibrations of the glass with PET-MAD, 6 runs (132 atoms): 2,350 to 3,470 s each on 4 vCPUs (AMD EPYC).", "r²SCAN relaxation of the glass in our DFT code, 6 runs (132 atoms): 108 to 522 s each on 16 vCPUs (AMD EPYC, Intel Xeon).", "levels of the glass in our DFT code, once with HSE06 and twice with dielectric-dependent PBE0, 6 runs (132 atoms): 245 to 534 s each on 16 vCPUs (AMD EPYC, Intel Xeon).", "melt and quench of the film with PET-MAD, 16 runs (156 atoms): 2,107 to 2,993 s each on 4 vCPUs (AMD EPYC).", "relaxation of the sheet on the film with PET-MAD and D3, 16 runs (192 atoms): 374 to 849 s each on 4 vCPUs (AMD EPYC).", "r²SCAN+rVV10 relaxation of the stack in our DFT code, 16 runs (192 atoms): 47 to 209 s each on 16 vCPUs (AMD EPYC, Intel Xeon)."]}